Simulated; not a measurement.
{"formula": "SrAl2S4", "space_group": "Fddd", "property": "spin–orbit splittings at the band edges", "method": {"name": "r²SCAN with spin–orbit coupling", "program": "dft", "known_error": "In our tests on 11 semiconductors with no atom heavier than tellurium, r²SCAN's split-off energies were typically 5% under the measured ones (in Carrier and Wei, arXiv:cond-mat/0403409), while its gaps are usually too narrow, and its spin splittings have had only one test against measurement (Sakano et al., arXiv:1205.3005)."}, "notes": ["The bands, and so the gap, were made self-consistent with spin–orbit coupling, with no atom moved.", "The crystal has an inversion, which with time reversal keeps every level twofold, so no band's spins are split.", "Coordinates of k are in the reciprocal axes of the conventional cell.", "The remaining notes are on the crystal's structure and ground state.", "The gap in r²SCAN is typically 20 to 30% too narrow, by our tests."], "values": {"r²SCAN_gap_without_the_coupling_eV": 4.16, "r²SCAN_gap_with_the_coupling_eV": 4.16, "valence_top_at": "near k = (0, 0.83, 0)", "conduction_bottom_at": "Γ", "valence_spin_splitting_meV": 0, "valence_spin_splitting_coefficient_α_eV_Å": 0, "conduction_spin_splitting_meV": 0, "conduction_spin_splitting_coefficient_α_eV_Å": 0}, "structure": {"origin_choice": 2, "cell": {"a": 12.174, "b": 20.55, "c": 21.04}, "sites": [["Sr", "8a", 0.125, 0.125, 0.125], ["Sr", "8b", 0.125, 0.125, 0.625], ["Sr", "16g", 0.125, 0.125, 0.3736], ["Al", "32h", 0.084, 0.303, 0.2499], ["Al", "32h", 0.1219, 0.2627, 0.7504], ["S", "32h", 0.0007, 0, 0.9189], ["S", "32h", 0.0009, 0.2503, 0.6693], ["S", "32h", 0.0097, 0.3459, 0.4992], ["S", "32h", 0.014, 0.0747, 0.7507]], "relaxed_in": "r²SCAN", "starting_structure": "a calculated one from the Materials Project"}, "ground_state": {"method": "r²SCAN", "program": "dft", "energy_above_hull_meV_per_atom": 0, "magnetic_order": "none"}, "notes_on_the_results": {"notes": ["Without the coupling, the conduction edge at Γ has three levels within 212 meV. With it, the second pair of levels there lies 171 meV higher than the first, and the third 212 meV higher. The closest fit to one threefold level has a split-off energy of 6.8 meV. That doesn't count as a value, since unrelated levels can fit so small an energy by chance.", "Without the coupling, the valence edge isn't a threefold level that lies clear of the other bands, so it gets no split-off energy."]}, "run_times": {"this_property": ["r²SCAN+SOC single point with band energies (56 atoms, 2×2×2 k-mesh, with a search for the band edges over many further k-points): 91 s on 16 vCPUs (AMD EPYC)."]}}